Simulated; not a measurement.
{"formula": "Sc2IrAu", "space_group": "P4/mmm", "property": "electric field gradients and quadrupole couplings", "method": {"name": "r²SCAN", "program": "dft", "known_error": "In our tests on 74 crystals, 83 quadrupole couplings of various elements lay typically 10% from the measured ones, and within 25% four times in five, though small ones can be far off."}, "notes": ["Spin–orbit coupling is left out, which can move the gradients at and beside Ir and Au. In our tests it moved some heavy elements' by next to nothing, and Bi's in Bi₂Se₃ by over half."], "caution": "Some of these results are doubtful; see the notes after them.", "values": {"sites": null}, "structure": {"cell": {"a": 4.721, "c": 3.213}, "sites": [["Sc", "2e", 0, 0.5, 0.5], ["Ir", "1a", 0, 0, 0], ["Au", "1c", 0.5, 0.5, 0]], "relaxed_in": "r²SCAN", "starting_structure": "a calculated one from the Alexandria database"}, "ground_state": {"method": "r²SCAN", "program": "dft", "energy_above_hull_meV_per_atom": 54, "magnetic_order": "none"}, "notes_on_the_results": {"notes": ["The gradients are for atoms at rest. Vzz is the tensor's principal value of largest size, in 10²¹ V/m², and η its asymmetry. C_Q is the size of eQVzz/h, for ¹⁹⁷Au, which has spin 3/2 and Q = +547 mb (Stone, IAEA, INDC(NDS)-0833, 2021). None is given as a value, since a gradient at Au didn't settle.", "The gradient at Au didn't settle, since its Vzz of about +0.36 changes by 0.09 on a coarser mesh of k-points.", "Vzz at other sites: Sc −1.99, Ir −10.9.", "At another element's site that isn't called unsure, a coarser mesh of k-points may change the gradient by up to a quarter, or by 0.04 × 10²¹ V/m² where it is small.", "The remaining notes are on the crystal's structure and ground state.", "Another structure of this formula, one from Alexandria in space group P4/mmm too but with its atoms arranged differently, lies 39 meV per atom below the crystal."]}, "run_times": {"this_property": ["r²SCAN single point with electric field gradients (4 atoms, 13,872 k-points, 800 eV cutoff): 77 s on 16 vCPUs (Intel Xeon).", "r²SCAN single point with electric field gradients (4 atoms, 5,184 k-points, 800 eV cutoff): 61 s on 4 vCPUs (AMD EPYC).", "Together these used 25 vCPU-minutes."]}}